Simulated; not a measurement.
{"formula": "Pr2Tl", "space_group": "Pmmn", "property": "surface energy and work function", "of": {"face": "(0 0 1)", "terminations": ["half a plane of Pr, with Pr at 1.32 Å beneath it as cut", "half a plane of Pr, with PrTl at 1.84 Å beneath it as cut"]}, "method": {"name": "r²SCAN on a slab", "program": "our DFT code", "known_error": "In our r²SCAN tests on four faces of Fe and Ni, work functions were 0.25 to 1.0 eV too low, and Fe's mean surface energy matched measurement; other magnets' are untested."}, "notes": ["The slab was started in the crystal's magnetic order, and no other was tried at the face.", "The surface stress is rough: in our test on one face of a metal, it went from 0.8 to 1.9 N/m with the mesh and the thickness.", "The moments are sizes, for each element's outermost atoms, however deep those lie. Each is within a sphere whose radius is about 0.4 of its atom's shortest bond, so a change in that bond at the face changes the value by that alone.", "The cut leaves half of one plane on each side, and a face that ends in a whole plane can have very different values.", "The cut breaks 20.2 Pr–Tl (3.16 to 3.86 Å) and 15.1 Pr–Pr (3.62 to 3.76 Å) bonds per nm², for the two new faces together.", "The slab's two sides differ, so its energy and stress are their means, and any pair of numbers is in the order of the terminations.", "The slab is bare and stoichiometric. A learned potential (PET-OMat) chose its cut and starting positions, from which r²SCAN relaxed it, with its middle held. A reconstruction may have been missed, and no other thickness was tried.", "The values leave out spin–orbit coupling.", "The remaining notes are on the crystal's structure and ground state.", "Pr is calculated as trivalent, with its 4f electrons held in the core, so their moment and levels are left out. Its PAW file is pslibrary's, regenerated with an added f projector that was set by agreement with VASP.", "The ground state's values with spin–orbit coupling are our DFT code's without it, plus the changes that VASP finds in r²SCAN, since our DFT code can't add it with our PAW files that hold 4f electrons in the core.", "r²SCAN can give a metal moments that are too large, or that the real one lacks, and can choose the wrong order."], "structure": {"origin_choice": 2, "cell": {"a": 5.666, "b": 6.994, "c": 9.656}, "sites": [["Pr", "2a", 0.25, 0.25, 0.0733], ["Pr", "2b", 0.25, 0.75, 0.4009], ["Pr", "4e", 0.25, 0.5176, 0.736], ["Tl", "2a", 0.25, 0.25, 0.4157], ["Tl", "2b", 0.25, 0.75, 0.0739]], "relaxed_in": "r²SCAN", "starting_structure": "a calculated one from the Materials Project", "slab": {"atoms": 48, "thickness_A": 19.3, "surface_cell": {"a": 6.99, "b": 11.33, "gamma": 90.0}}}, "values": {"mean_surface_energy_J_per_m2": 0.91, "work_function_eV": [2.92, 2.98], "mean_tensile_surface_stress_averaged_over_directions_N_per_m": 0.9, "outer_atoms_move_out_from_slab_middle_A": [{"Pr": -0.33}, {"Pr": -0.46}], "moment_within_spheres_of_topmost_atoms_μB": [{"Pr": 0.28}, {"Pr": 0.3}], "their_moment_within_spheres_in_the_crystal_μB": [{"Pr": 0.33}, {"Pr": 0.33}]}, "ground_state": {"method": "r²SCAN", "program": "our DFT code", "energy_above_hull_meV_per_atom": 0, "magnetic_order_without_4f_moments": "ferromagnetic"}, "notes_on_the_results": {"notes": ["Another cut of this face gives 0.97 J/m², as the mean of its two sides.", "Another cut of this face gives 0.94 J/m².", "The remaining notes are on the crystal's structure and ground state.", "The crystal's relaxation began in space group P6_3/mmc with 6 atoms in the primitive cell, and didn't keep that symmetry."]}, "run_times": {"this_property": ["The learned potential PET-OMat, first guess at the structure, which DFT may not use (24 atoms): 11 s on 4 vCPUs (AMD EPYC).", "The learned potential PET-OMat, screening and relaxations of candidate slabs, 3 runs (at most 96 atoms): from 1.7 min (1 face) to 6.2 min (14 faces) on 16 vCPUs (AMD EPYC), summing to 9.6 min.", "Our DFT code, r²SCAN relaxation in a fixed cell, 5 runs (spin-polarised, cell with vacuum): from 94 s (24 atoms, 42 k-points, 6 steps) to 6.2 min (48 atoms, 24 k-points, 5 steps) on 16 vCPUs (AMD EPYC), summing to 19 min.", "Our DFT code, r²SCAN single point, 9 runs (spin-polarised): from 1.8 min (24 atoms, 320 k-points) to 4.4 min (48 atoms, 40 k-points, cell with vacuum) on 16 vCPUs (AMD EPYC), summing to 22 min.", "Together these used 13 vCPU-hours.", "These runs were for 5 cuts of its faces together."]}}